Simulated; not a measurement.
{"formula": "RbP4N7", "space_group": "Pnma", "property": "phonon spectrum", "method": {"name": "harmonic phonons by finite displacements in r²SCAN", "program": "The DFT code for the forces and phonopy 4.13 for the interpolation, with our own scripts for the force constants and sums", "known_error": "In our tests of r²SCAN on insulators without moments, the highest optical frequency at Γ, without any longitudinal shift, was typically 1.3% from the measured one (91 crystals) and the entropy at 298 K 1.2% (62), with nine in ten within about 6 and 4%, but one soft polar mode was 30% too low."}, "notes": ["The force constants are from frozen waves at 8 distinct wavevectors, on a superlattice that is at least 9 Å across.", "The LO–TO splitting is from Born charges and ε∞ found by perturbation theory with r²SCAN.", "The optical frequencies at Γ are without the shift of the longitudinal modes.", "On a superlattice under 10 Å across the displacements may be off by 5% or more, since it has few of the long waves on which they rest.", "The sums over the modes are given whether or not the crystal survives to each temperature, and leave out anharmonicity and thermal expansion.", "An instability between the calculated wavevectors could be missed, as could a weak one to a uniform strain.", "The Debye temperature is that of a Debye spectrum with the same mean frequency, and can lie far from the usual one, which rests on the sound waves.", "The dispersion's lines are in the reciprocal axes of the conventional cell, and run from Γ up to the wave that doubles the primitive cell. A point with * is interpolated, which is least sure for the lowest branches, and can make a real mode imaginary. At ζ = 0 the longitudinal modes have their shift for that direction. On a superlattice under 10 Å across, a low mode with * can be off by half or more, as one was in our test of HfVGe. Only the lowest and the highest modes are listed, and … stands for the rest.", "Wavevectors q are in the reciprocal axes of the conventional cell.", "The remaining notes are on the crystal's structure and ground state.", "The gap in r²SCAN is typically 20 to 30% too narrow, by our tests."], "caution": "The crystal's structure or ground state is in some doubt; see the notes after the results.", "values": {"has_imaginary_modes": false, "highest_frequency_cm-1": 1366, "optical_frequencies_at_gamma_cm-1": [79, 82, 89, 91, 92, 93, 95, 97, 105, 107, 108, 115, 123, 124, 135, 142, 151, 167, 175, 177, 182, 202, 208, 212, 213, 215, 221, 227, 255, 257, 272, 292, 295, 310, 310, 324, 327, 328, 332, 336, 339, 350, 356, 361, 362, 378, 380, 384, 390, 391, 404, 409, 413, 419, 421, 432, 445, 455, 459, 460, 461, 471, 474, 476, 477, 479, 480, 487, 492, 492, 496, 504, 504, 512, 523, 525, 557, 570, 585, 586, 599, 615, 619, 646, 658, 698, 698, 713, 719, 739, 748, 748, 757, 758, 782, 782, 785, 787, 807, 807, 811, 817, 836, 838, 844, 849, 856, 863, 867, 878, 882, 903, 911, 911, 917, 934, 936, 937, 939, 957, 1011, 1180, 1183, 1184, 1193, 1195, 1196, 1200, 1212, 1213, 1227, 1245, 1248, 1255, 1261, 1299, 1320, 1337, 1345, 1349, 1350], "highest_longitudinal_frequency_at_gamma_cm-1": 1366, "frequencies_at_zone_boundary_cm-1": {"q = (0, 1/2, 0)": [64, 64, 65, 65, 87, 87, 90, 90, 94, 94, 94, 94, 104, 104, 109, 109, 133, 133, 148, 148, 156, 156, 190, 190, 191, 191, 212, 212, 226, 226, 247, 247, 274, 274, 292, 292, 305, 305, 316, 316, 319, 319, 335, 335, 342, 342, 379, 379, 384, 384, 392, 392, 403, 403, 423, 423, 429, 429, 432, 432, 446, 446, 460, 460, 467, 467, 477, 477, 483, 483, 491, 491, 493, 493, 509, 509, 521, 521, 555, 555, 578, 578, 590, 590, 617, 617, 654, 654, 696, 696, 727, 727, 736, 736, 755, 755, 763, 763, 781, 781, 802, 802, 805, 805, 840, 840, 843, 843, 849, 849, 860, 860, 880, 880, 911, 911, 928, 928, 936, 936, 936, 936, 980, 980, 1183, 1183, 1195, 1195, 1201, 1201, 1212, 1212, 1235, 1235, 1257, 1257, 1273, 1273, 1326, 1326, 1348, 1348, 1356, 1356], "q = (1/2, 0, 0)": [76, 76, 79, 79, 82, 82, 91, 91, 93, 93, 97, 97, 115, 115, 116, 116, 146, 146, 155, 155, 178, 178, 184, 184, 193, 193, 211, 211, 212, 212, 230, 230, 261, 261, 287, 287, 292, 292, 320, 320, 322, 322, 352, 352, 361, 361, 362, 362, 372, 372, 384, 384, 403, 403, 407, 407, 435, 435, 443, 443, 447, 447, 462, 462, 470, 470, 475, 475, 491, 491, 498, 498, 502, 502, 505, 505, 524, 524, 538, 538, 579, 579, 589, 589, 641, 641, 650, 650, 700, 700, 710, 710, 727, 727, 758, 758, 775, 775, 785, 785, 797, 797, 807, 807, 828, 828, 845, 845, 850, 850, 863, 863, 907, 907, 914, 914, 920, 920, 932, 932, 944, 944, 1011, 1011, 1183, 1183, 1188, 1188, 1195, 1195, 1202, 1202, 1245, 1245, 1245, 1245, 1269, 1269, 1308, 1308, 1350, 1350, 1355, 1355], "q = (1/2, 0, 1/2)": [76, 76, 91, 91, 93, 93, 94, 94, 95, 95, 96, 96, 143, 143, 150, 150, 157, 157, 185, 185, 197, 197, 221, 221, 227, 227, 234, 234, 267, 267, 270, 270, 275, 275, 276, 276, 322, 322, 329, 329, 331, 331, 342, 342, 355, 355, 373, 373, 374, 374, 377, 377, 387, 387, 396, 396, 408, 408, 425, 425, 436, 436, 451, 451, 455, 455, 459, 459, 463, 463, 472, 472, 503, 503, 503, 503, 551, 551, 555, 555, 579, 579, 603, 603, 607, 607, 614, 614, 691, 691, 695, 695, 718, 718, 763, 763, 782, 782, 797, 797, 814, 814, 841, 841, 851, 851, 854, 854, 855, 855, 867, 867, 886, 886, 888, 888, 951, 951, 957, 957, 958, 958, 982, 982, 1184, 1184, 1187, 1187, 1191, 1191, 1207, 1207, 1231, 1231, 1232, 1232, 1284, 1284, 1302, 1302, 1320, 1320, 1330, 1330], "q = (0, 0, 1/2)": [76, 76, 91, 91, 93, 93, 93, 93, 97, 97, 98, 98, 132, 132, 157, 157, 168, 168, 188, 188, 188, 188, 211, 211, 212, 212, 228, 228, 237, 237, 270, 270, 296, 296, 306, 306, 326, 326, 327, 327, 331, 331, 354, 354, 360, 360, 361, 361, 376, 376, 378, 378, 390, 390, 406, 406, 413, 413, 427, 427, 430, 430, 435, 435, 438, 438, 460, 460, 473, 473, 483, 483, 497, 497, 507, 507, 545, 545, 556, 556, 564, 564, 587, 587, 619, 619, 637, 637, 680, 680, 683, 683, 735, 735, 769, 769, 780, 780, 798, 798, 813, 813, 842, 842, 844, 844, 846, 846, 856, 856, 873, 873, 882, 882, 895, 895, 942, 942, 965, 965, 966, 966, 975, 975, 1183, 1183, 1187, 1187, 1191, 1191, 1207, 1207, 1230, 1230, 1231, 1231, 1286, 1286, 1304, 1304, 1318, 1318, 1329, 1329], "q = (1/2, 1/2, 0)": [78, 78, 78, 78, 85, 85, 85, 85, 95, 95, 95, 95, 127, 127, 127, 127, 137, 137, 137, 137, 177, 177, 177, 177, 211, 211, 211, 211, 225, 225, 225, 225, 278, 278, 278, 278, 294, 294, 294, 294, 329, 329, 329, 329, 360, 360, 360, 360, 382, 382, 382, 382, 422, 422, 422, 422, 436, 436, 436, 436, 454, 454, 454, 454, 463, 463, 463, 463, 488, 488, 488, 488, 508, 508, 508, 508, 545, 545, 545, 545, 576, 576, 576, 576, 645, 645, 645, 645, 702, 702, 702, 702, 747, 747, 747, 747, 775, 775, 775, 775, 804, 804, 804, 804, 843, 843, 843, 843, 852, 852, 852, 852, 911, 911, 911, 911, 930, 930, 930, 930, 962, 962, 962, 962, 1188, 1188, 1188, 1188, 1202, 1202, 1202, 1202, 1248, 1248, 1248, 1248, 1292, 1292, 1292, 1292, 1352, 1352, 1352, 1352], "q = (0, 1/2, 1/2)": [85, 85, 88, 88, 91, 91, 95, 95, 97, 97, 99, 99, 152, 152, 159, 159, 160, 160, 179, 179, 186, 186, 194, 194, 224, 224, 224, 224, 255, 255, 266, 266, 290, 290, 298, 298, 309, 309, 326, 326, 350, 350, 357, 357, 361, 361, 364, 364, 373, 373, 381, 381, 393, 393, 393, 393, 418, 418, 423, 423, 431, 431, 435, 435, 453, 453, 459, 459, 471, 471, 478, 478, 500, 500, 504, 504, 550, 550, 555, 555, 566, 566, 569, 569, 626, 626, 644, 644, 674, 674, 687, 687, 755, 755, 757, 757, 772, 772, 778, 778, 832, 832, 842, 842, 848, 848, 849, 849, 856, 856, 862, 862, 886, 886, 891, 891, 951, 951, 955, 955, 968, 968, 974, 974, 1188, 1188, 1189, 1189, 1195, 1195, 1200, 1200, 1229, 1229, 1232, 1232, 1290, 1290, 1293, 1293, 1322, 1322, 1329, 1329], "q = (1/2, 1/2, 1/2)": [86, 86, 86, 86, 94, 94, 94, 94, 96, 96, 96, 96, 156, 156, 156, 156, 169, 169, 169, 169, 194, 194, 194, 194, 237, 237, 237, 237, 270, 270, 270, 270, 284, 284, 284, 284, 302, 302, 302, 302, 350, 350, 350, 350, 368, 368, 368, 368, 375, 375, 375, 375, 381, 381, 381, 381, 422, 422, 422, 422, 449, 449, 449, 449, 457, 457, 457, 457, 466, 466, 466, 466, 500, 500, 500, 500, 555, 555, 555, 555, 579, 579, 579, 579, 621, 621, 621, 621, 690, 690, 690, 690, 746, 746, 746, 746, 777, 777, 777, 777, 837, 837, 837, 837, 851, 851, 851, 851, 866, 866, 866, 866, 883, 883, 883, 883, 953, 953, 953, 953, 970, 970, 970, 970, 1189, 1189, 1189, 1189, 1197, 1197, 1197, 1197, 1232, 1232, 1232, 1232, 1290, 1290, 1290, 1290, 1327, 1327, 1327, 1327]}, "dispersion_cm-1": {"(ζ, 0, 0)": {"ζ = 0": [0, 0, 0, 79, 82, 89, 91, 92, 93, 95, 97, 105, 108, 113, 115, 123, 124, "…", 1320, 1345, 1349, 1350, 1366], "ζ = 1/4*": [42, 43, 65, 80, 83, 89, 89, 92, 92, 96, 96, 101, 109, 114, 119, "…", 1302, 1316, 1348, 1350, 1350, 1362], "ζ = 1/2": [76, 76, 79, 79, 82, 82, 91, 91, 93, 93, 97, 97, 115, 115, 116, 116, 146, 146, 155, 155, 178, 178, 184, 184, 193, 193, 211, 211, 212, 212, "…", 1245, 1245, 1269, 1269, 1308, 1308, 1350, 1350, 1355, 1355]}, "(0, ζ, 0)": {"ζ = 0": [0, 0, 0, 79, 82, 89, 91, 92, 93, 95, 97, 105, 107, 108, 121, 123, 124, "…", 1337, 1345, 1349, 1350, 1359], "ζ = 1/4*": [33, 34, 55, 79, 82, 89, 89, 91, 91, 93, 96, 103, 106, 108, 112, "…", 1333, 1346, 1349, 1352, 1358], "ζ = 1/2": [64, 64, 65, 65, 87, 87, 90, 90, 94, 94, 94, 94, 104, 104, 109, 109, 133, 133, 148, 148, 156, 156, 190, 190, 191, 191, 212, 212, 226, 226, "…", 1257, 1257, 1273, 1273, 1326, 1326, 1348, 1348, 1356, 1356]}, "(0, 0, ζ)": {"ζ = 0": [0, 0, 0, 79, 82, 89, 91, 92, 93, 95, 97, 105, 107, 113, 115, 123, 124, "…", 1337, 1337, 1345, 1349, 1350], "ζ = 1/4*": [64, 79, 81, 82, 89, 90, 91, 93, 95, 95, 98, 99, 113, 115, 153, "…", 1320, 1322, 1330, 1333, 1341], "ζ = 1/2": [76, 76, 91, 91, 93, 93, 93, 93, 97, 97, 98, 98, 132, 132, 157, 157, 168, 168, 188, 188, 188, 188, 211, 211, 212, 212, 228, 228, 237, 237, "…", 1231, 1231, 1286, 1286, 1304, 1304, 1318, 1318, 1329, 1329]}}, "density_of_states": {"bin_width_cm-1": 100, "percent_of_modes": [8, 8, 8, 12, 14, 7, 5, 6, 10, 6, 0, 4, 6, 4]}, "mean_frequency_cm-1": 588, "mean_frequency_by_element_cm-1": {"Rb": 96, "P": 582, "N": 662}, "debye_temperature_of_the_mean_frequency_K": 1128, "widest_gap_cm-1": 163, "branch_groups": [{"branches": 124, "range_cm-1": [0, 1017], "kinetic_energy_percent": {"N": 54, "P": 36}}, {"branches": 20, "range_cm-1": [1180, 1366], "kinetic_energy_percent": {"N": 83, "P": 17}}], "zero_point_energy_meV_per_atom": 109.3, "vibrational_free_energy_meV_per_atom": {"50 K": 109, "100 K": 108, "200 K": 103, "298 K": 92, "600 K": 31, "1000 K": -98}, "vibrational_entropy_J_per_K_mol_atoms": {"50 K": 0.8, "100 K": 3.0, "200 K": 8.0, "298 K": 12.9, "600 K": 25.2, "1000 K": 36.4}, "isochoric_heat_capacity_J_per_K_mol_atoms": {"50 K": 1.8, "100 K": 4.8, "200 K": 10.2, "298 K": 14.2, "600 K": 20.5, "1000 K": 23.1}, "isochoric_specific_heat_at_298_K_J_per_g_K": 0.554, "mean_on_site_force_constant_N_per_m": {"Rb": 50, "P": 787, "N": 475}, "rms_displacement_along_one_axis_at_298_K_Å": {"Rb": 0.101, "P": 0.054, "N": 0.073}, "rms_displacement_along_one_axis_at_0_K_Å": {"Rb": 0.046, "P": 0.037, "N": 0.053}, "rms_displacement_by_axis_at_298_K_Å": {"Rb": {"a": 0.104, "b": 0.098, "c": 0.102}, "P": {"a": 0.055, "b": 0.054, "c": 0.052}, "N": {"a": 0.076, "b": 0.071, "c": 0.072}}}, "structure": {"cell": {"a": 9.913, "b": 12.34, "c": 4.695}, "sites": [["Rb", "4c", 0.1476, 0.25, 0.2273], ["P", "8d", 0.0885, 0.6301, 0.2143], ["P", "8d", 0.1567, 0.4999, 0.7217], ["N", "4c", 0.3714, 0.25, 0.7967], ["N", "8d", 0.0601, 0.1005, 0.6802], ["N", "8d", 0.1137, 0.6059, 0.8842], ["N", "8d", 0.2004, 0.5439, 0.3863]], "relaxed_in": "r²SCAN", "starting_structure": "a calculated one from the Materials Project"}, "ground_state": {"method": "r²SCAN", "program": "dft", "energy_above_hull_meV_per_atom": 0, "magnetic_order": "none"}, "notes_on_the_results": {"notes": ["The zone's boundary is listed only where a wave doubles the cell. The softest mode there has 44% of its kinetic energy on Rb, 31% on P and 25% on N, and moves the atoms mostly along c. Rb moves furthest.", "The remaining notes are on the crystal's structure and ground state.", "Learned potentials relaxed some other structures of this formula and put them higher, and DFT didn't calculate them, so one may still be lower."]}, "run_times": {"this_property": ["r²SCAN single point, 168 runs: from 14 s (48 atoms, 32 k-points) to 49 s (96 atoms, 16 k-points) on 16 vCPUs (AMD EPYC), summing to 82 min.", "r²SCAN DFPT permittivity and Born charges with their ground state (48 atoms, 16 k-points, further k-points of its own for the field's response): 33 s on 16 vCPUs (AMD EPYC).", "phonopy, phonon spectrum and thermal properties from given force constants (48 atoms): 13 s on 4 vCPUs (AMD EPYC).", "phonopy, phonon density of states from given force constants (48 atoms): 5 s on 4 vCPUs (AMD EPYC).", "phonopy, phonon dispersion from given force constants (48 atoms): 3 s on 4 vCPUs (AMD EPYC).", "Together these used 22 vCPU-hours."]}}